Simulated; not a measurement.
{"formula": "BiIn2SnSe4", "space_group": "P2/m", "property": "Mössbauer parameters", "of": {"nucleus": "119Sn"}, "method": {"name": "r²SCAN+rVV10", "program": "dft", "known_error": "In our tests its isomer shifts missed 27 measured ones by 0.12 mm/s on average, and its splittings were typically a quarter off, and too large for tin(II)."}, "notes": ["The parameters are for atoms at rest. Velocities are for the γ ray of 23.87 keV. The splitting has the sign of eQVzz, for the excited level's tabulated quadrupole moment Q of −132 mb (Stone, IAEA, INDC(NDS)-0833, 2021).", "The isomer shift is against CaSnO₃ or SnO₂, from the density at the nucleus by a straight line that is fitted to the measured shifts of 27 sites. How well it ranks similar crystals hasn't been tested.", "Spin–orbit coupling is left out, which can move the gradients at and beside Bi, In and Sn. In our tests it moved some heavy elements' by next to nothing, and Bi's in Bi₂Se₃ by over half."], "structure": {"cell": {"a": 7.31, "b": 4.206, "c": 7.362, "beta": 109.23}, "sites": [["Bi", "1a", 0, 0, 0], ["In", "1f", 0, 0.5, 0.5], ["In", "1g", 0.5, 0, 0.5], ["Sn", "1e", 0.5, 0.5, 0], ["Se", "2m", 0.2492, 0, 0.7518], ["Se", "2n", 0.2471, 0.5, 0.2464]], "relaxed_in": "r²SCAN+rVV10", "starting_structure": "a calculated one from the Alexandria database"}, "values": {"sites": {"Sn": {"isomer_shift_mm_per_s": 3.54, "quadrupole_splitting_mm_per_s": -0.05, "Vzz_1e21_V_per_m2": 0.61, "asymmetry": 0.02, "Vzz_axis": "at 22° to its shortest bond (to Se)"}}}, "ground_state": {"method": "r²SCAN+rVV10", "program": "dft", "energy_above_hull_meV_per_atom": 98, "magnetic_order": "none"}, "notes_on_the_results": {"notes": ["At Sn, a coarser mesh of k-points changes the quadrupole splitting by 0.01 mm/s.", "By Löwdin's projections, Sn's valence shell holds 1.85 s and 1.79 p electrons, of which the p orbital along the axis of Vzz holds 0.59 electrons, and the two across it 0.60 each on average. These counts move charge from anions to cations, so they compare only between sites with like neighbours, and to about 0.03 electron. In our tests an imbalance of under 0.2 electron followed the gradient poorly. In a few test crystals an s electron was worth about +3.6 mm/s of shift, and a p electron −0.4."]}, "run_times": {"this_property": ["r²SCAN+rVV10 single point with electric field gradients, 2 runs (8 atoms): 23 s (864 k-points) and 41 s (1,936 k-points) on 16 vCPUs (AMD EPYC).", "r²SCAN+rVV10 single point (8 atoms, 384 k-points): 13 s on 16 vCPUs (AMD EPYC).", "Together these used 21 vCPU-minutes."]}}